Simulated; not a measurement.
{"subject": "a clean grain boundary", "material": "ZrO2 (monoclinic)", "boundary": "(-112) twin boundary", "method": "Plane-wave PAW DFT in our DFT code, at 0 K, without vibrations or spin–orbit coupling. The cell is a periodic bicrystal of 168 atoms, with two equivalent boundaries about 16 Å apart. r²SCAN relaxed its atoms (to 0.01 eV/Å, from a shaken start in place of the program's test for saddles) and its third vector, with the other two held at r²SCAN's bulk lattice. The boundary's energy is the bicrystal's excess over the perfect crystal, on the same k-points in the plane. The work of separation is the energy to part one boundary into two faces in the same repeat, so it has no plastic work and no larger reconstruction. The faces are as the cut leaves them, and may keep part of the boundary. r²SCAN relaxed the faces on a coarser mesh, and their energy is on the bicrystal's. The values in HSE06 and PBEsol are single points on r²SCAN's structures, scaled evenly to each method's own bulk volume. The bicrystal's mesh has 8 k-points (4 in HSE06), a Gaussian smearing of 0.01 eV is extrapolated to none, and the smooth cutoff's middle is 540 eV in r²SCAN, 510 eV in HSE06 and 510 eV in PBEsol. The search for lower electronic states was on for these energies.", "search": "Potentials only proposed the structures. 9,958 trials, many with annealing, varied the grains' slide and the boundary's number of atoms, in one coincidence cell alone, at the crystal's own composition. Most ran on the learned potential NEP89, and the learned potential PET-MAD ranked the best. The first two searches, which were independent, ended on the same energy. r²SCAN relaxed 3 candidates, and this is the lowest that ended soundly, or the simplest within 0.003 J/m² plus 0.7% of it. The cut is the weakest that the potential found among 72 flat and wavy ones, with the two weakest compared in r²SCAN.", "lab_check": "Too few measurements could be compared to pass or fail our energies of oxides' boundaries. The mean error of r²SCAN was 0.83 J/m² for 2 loosely measured polycrystals, MgO and Al₂O₃ (45% of their size). Two or three ordered boundaries stood for each.", "our_tests": "These are of samples from all our crystals. Of 62 boundaries searched again, about three times as long and from other seeds, 4 fell by 3 to 5% in energy and no other by over 1%. In 30, grains 1.7 times as thick changed the energy by 1.3% on average (at most 6.5%), and the excess volume by 0.03 Å (10% of its mean). Relaxing 13 again, with no symmetry and the program's own tolerances and test for saddles, left 12 within 0.5%, while one grain of the other transformed. On six, VASP's r²SCAN was within 3% of our DFT code's in the work of separation, and in the energy within 4%, or 0.003 J/m² for a twin of 0.02.", "doubts": ["Its work of separation is an upper bound, as a larger repeat or a further search may find a weaker cut.", "Some of these results are doubtful; see the notes after them."], "geometry": {"relation": "The upper grain is the lower one turned by 180° about the boundary's normal.", "disorientation_deg": 129, "lower_grain's_directions": {"x": "[110]"}, "r²SCAN_lattice_constants_A": [5.153, 5.225, 5.33], "r²SCAN_beta_deg": 99.4, "space_group": "P2₁/c", "in_series": ["twins by 180° about the boundary's normal"]}, "boundary_energy_J_m2": {"r²SCAN": 1.321, "HSE06": 1.287, "PBEsol": 1.285}, "work_of_separation_J_m2": {"r²SCAN": 1.6, "HSE06": 1.39, "PBEsol": 1.46}, "agreement": "The methods agree on the sign of the boundary's energy, and span 3% of r²SCAN's value. The methods agree on the sign of the work of separation, and span 13% of r²SCAN's value.", "r²SCAN_plain_faces": {"about": "r²SCAN relaxed the perfect crystal's slab, 14 Å thick or more and in its smallest repeat, at the flat cut on this plane that the potential found weakest. Where the grains' planes differ, it's the mean of their two slabs. Those faces may be polar, and then lie far above the reconstructed ones that a real crystal would have. The work to those faces is the work of that cleaving less the boundary's energy.", "work_of_cleaving_the_perfect_crystal_J_m2": 3.01, "work_of_separation_to_those_faces_J_m2": 1.69}, "r²SCAN_form": {"about": "A bond joins unlike atoms within 2.83 Å, so any between like atoms go uncounted. An atom is disturbed if its nearest shells, of twelve or more atoms, lie, as a root mean square, over a tenth of the shortest bond from their places in either grain. A hole's radius is the distance from its middle to the nearest nucleus. Counts are for one boundary.", "excess_volume_A3_per_A2": 0.45, "repeat_in_coincidence_cells": 1, "repeat's_area_A2": 62.6, "the_boundary's_plane_is": "no mirror or glide plane", "disturbed_atoms_per_nm2": 59.1, "net_bonds_missing_per_nm2": 8.0, "bonds_cut_in_separation_per_nm2": 16.0, "shortest_distances_A": {"bicrystal": {"O–O": 2.45, "O–Zr": 1.96, "Zr–Zr": 3.28}, "bulk": {"O–O": 2.55, "O–Zr": 2.05, "Zr–Zr": 3.35}}, "roomiest_hole's_radius_A": {"bicrystal": 2.26, "bulk": 2.04}}, "r²SCAN_sites": {"about": "The 12 most disturbed of the boundary's unlike sites, and then the bulk's. The bulk's charges and moments are each element's mean.", "columns": ["element", "height_over_the_boundary_A", "in_each_repeat", "bonds", "shortest_bond_A", "mean_bond_A", "voronoi_volume_A3", "bader_charge_e"], "rows": [["O", 0.1, 1, 3, 2.06, 2.07, 13.5, -1.3], ["O", 0.44, 1, 3, 2.07, 2.1, 14.0, -1.32], ["O", 0.49, 1, 3, 1.98, 2.12, 14.6, -1.3], ["Zr", -0.62, 1, 5, 1.97, 2.07, 11.0, 2.63], ["Zr", 1.08, 1, 6, 1.96, 2.13, 10.7, 2.63], ["O", 0.14, 1, 3, 2.01, 2.11, 13.9, -1.31], ["O", -0.53, 1, 2, 1.96, 2.03, 15.8, -1.25], ["O", 1.03, 1, 3, 2.06, 2.21, 15.5, -1.33], ["O", 1.2, 1, 3, 2.06, 2.13, 15.0, -1.33], ["Zr", 1.92, 1, 6, 2.08, 2.11, 10.4, 2.68], ["O", -0.51, 1, 4, 2.14, 2.22, 13.8, -1.38], ["Zr", -1.52, 1, 6, 2.0, 2.1, 9.9, 2.66], ["Zr", "bulk", null, 7, 2.05, 2.16, 9.4, 2.69], ["O", "bulk", null, 4, 2.15, 2.21, 12.5, -1.34], ["O", "bulk", null, 3, 2.05, 2.09, 13.5, -1.34]]}, "band_edges_eV": {"about": "The bicrystal's levels are of its sampled k-points alone, which can miss their extremes by tenths of an eV, and a level within about 0.05 eV of an edge can't be told from it. The grains' edges are the perfect crystal's, aligned by the potentials at the atoms in their middles, and where the grains differ, the edge nearer to midgap is taken, and their offset alone narrows the cell's gap. A level beyond its edge, or a gap wider than the crystal's, comes from that sampling or the thin grains, and means only that no level was found in the gap there.", "r²SCAN": {"gap": 3.97, "the_perfect_crystal's_gap": 4.15, "highest_filled_level_over_the_valence_edge": 0.12, "lowest_empty_level_over_the_conduction_edge": 0.01, "upper_grain's_edges_over_the_lower's": -0.07}, "HSE06": {"gap": 5.1, "the_perfect_crystal's_gap": 5.29, "highest_filled_level_over_the_valence_edge": 0.13, "lowest_empty_level_over_the_conduction_edge": 0.01, "upper_grain's_edges_over_the_lower's": -0.06}, "PBEsol": {"gap": 3.51, "the_perfect_crystal's_gap": 3.59, "highest_filled_level_over_the_valence_edge": 0.08, "lowest_empty_level_over_the_conduction_edge": 0.07, "upper_grain's_edges_over_the_lower's": -0.07}}, "r²SCAN_other_forms": [{"repeat_in_coincidence_cells": 1, "boundary_energy_J_m2": 1.335, "excess_volume_A3_per_A2": 0.29}, {"repeat_in_coincidence_cells": 1, "boundary_energy_J_m2": 1.435, "excess_volume_A3_per_A2": 0.5}], "r²SCAN_structure": {"about": "The relaxed bicrystal, in Cartesian Å. One boundary lies at z = 16.28, and the other at about 1.", "cell": [[7.339, 0.0, 0.0], [0.714, 8.531, 0.0], [-0.052, -0.935, 32.564]], "atoms": ["O 5.06 1.94 0.08", "O 2.01 6.29 0.14", "O 1.85 1.99 0.43", "O 5.85 6.24 0.47", "O 3.94 7.70 1.08", "Zr 7.06 1.63 1.09", "O 7.26 3.58 1.10", "Zr 3.56 1.28 1.19", "Zr 2.12 6.93 2.10", "O 5.34 0.41 2.23", "Zr 5.56 6.90 2.43", "O 2.14 4.82 2.44", "O 7.55 6.46 2.47", "O 1.10 0.42 2.48", "O 3.85 2.47 2.73", "O 5.52 4.87 3.02", "Zr 7.56 4.28 3.05", "O 6.88 2.25 3.29", "O 3.69 6.57 3.40", "Zr 3.66 4.31 3.70", "Zr 5.07 1.30 4.17", "O 1.69 3.23 4.45", "Zr 1.11 1.22 4.48", "O 5.80 7.60 4.53", "O 3.13 0.69 4.61", "O 7.61 5.30 4.97", "O 4.73 3.09 5.11", "O 1.85 7.70 5.15", "Zr 3.88 7.25 5.48", "O 6.62 0.87 5.56", "O 3.29 5.16 5.62", "Zr 7.36 7.11 5.90", "Zr 1.36 4.14 6.36", "O 1.43 1.90 6.73", "O 5.42 6.15 6.73", "Zr 4.83 4.09 6.89", "O 6.84 3.58 6.99", "O 3.98 8.23 7.24", "O 1.11 5.99 7.32", "O 4.85 2.06 7.64", "Zr 6.88 1.57 7.72", "O 2.92 3.73 7.84", "O 7.00 8.02 7.85", "Zr 2.95 1.51 8.19", "Zr 5.10 7.02 8.67", "O 1.05 0.51 9.01", "O 5.13 4.80 9.02", "Zr 1.18 6.96 9.14", "O 3.20 6.47 9.21", "O 6.94 2.54 9.53", "O 4.08 0.30 9.62", "O 1.21 4.95 9.87", "Zr 3.23 4.45 9.96", "O 6.62 6.63 10.13", "O 2.64 2.38 10.13", "Zr 6.69 4.39 10.50", "Zr 0.70 1.42 10.95", "O 4.76 3.37 11.24", "O 1.44 7.66 11.29", "Zr 4.17 1.29 11.38", "O 6.20 0.83 11.71", "O 3.33 5.44 11.75", "O 0.44 3.23 11.89", "O 4.92 7.84 12.24", "O 2.25 0.93 12.33", "Zr 6.94 7.32 12.37", "O 6.36 5.30 12.41", "Zr 2.98 7.23 12.69", "Zr 4.39 4.22 13.16", "O 4.37 1.96 13.45", "O 1.17 6.28 13.57", "Zr 0.49 4.25 13.81", "O 2.54 3.66 13.83", "O 4.20 6.06 14.12", "O 6.95 8.11 14.38", "O 0.51 2.07 14.39", "O 5.91 3.71 14.42", "Zr 2.49 1.63 14.42", "O 2.00 -0.41 14.63", "Zr 5.93 1.60 14.76", "Zr 4.49 7.25 15.67", "O 0.80 4.95 15.75", "Zr 0.99 6.90 15.77", "O 4.11 0.83 15.77", "O 2.20 2.29 16.38", "O 6.21 6.54 16.43", "O 6.04 2.24 16.72", "O 2.99 6.59 16.77", "O 0.35 0.15 17.31", "Zr 4.00 2.44 17.37", "O 4.47 4.44 17.48", "Zr 0.57 2.17 17.62", "Zr 6.25 5.45 18.20", "O 0.92 5.99 18.39", "O 2.34 3.40 18.57", "Zr 2.91 5.44 18.57", "O 6.27 7.49 18.79", "O 6.80 3.54 18.93", "O 3.80 1.29 18.94", "Zr 0.85 7.97 19.38", "O 2.87 7.41 19.43", "O 0.80 1.47 19.59", "O 4.76 5.76 19.65", "Zr 4.03 -0.52 20.01", "Zr 2.65 2.54 20.46", "O 5.99 0.58 20.75", "O 2.59 4.76 20.78", "Zr 6.57 2.61 20.82", "O 4.57 3.12 20.86", "O 0.70 6.95 21.20", "O 3.03 0.75 21.41", "O 6.52 4.59 21.64", "Zr 4.50 5.10 21.74", "O 1.11 2.93 21.84", "O 5.10 7.16 21.92", "Zr 1.06 5.20 22.20", "Zr 6.30 -0.34 22.65", "O 2.97 6.19 23.00", "O 6.24 1.90 23.02", "O 0.85 0.24 23.18", "Zr 2.85 -0.28 23.18", "O 4.32 4.07 23.49", "O 7.37 6.39 23.65", "O 2.81 1.71 24.01", "Zr 0.80 2.23 24.01", "O 4.76 0.07 24.13", "O 1.39 4.29 24.15", "Zr 4.72 2.30 24.48", "Zr 3.28 5.30 24.94", "O 6.61 3.31 25.27", "O 3.24 7.53 25.29", "O 5.19 5.89 25.41", "Zr 7.20 5.37 25.41", "O 0.63 1.20 25.77", "O 3.68 3.53 25.93", "Zr 4.44 -0.65 26.24", "O 7.15 7.36 26.24", "O 1.76 5.70 26.40", "O 5.03 1.41 26.42", "Zr 0.98 -0.60 26.77", "Zr 6.94 2.40 27.22", "O 2.89 0.43 27.50", "O 6.89 4.67 27.58", "Zr 3.50 2.50 27.68", "O 1.48 3.01 27.78", "O 4.97 6.85 28.01", "O 7.30 0.64 28.22", "O 3.43 4.48 28.56", "Zr 1.43 4.99 28.60", "O 5.41 2.84 28.64", "O 2.01 7.02 28.67", "Zr 5.35 5.06 28.96", "Zr 3.26 -0.42 29.41", "O 3.24 1.83 29.77", "O 7.20 6.13 29.83", "O 5.13 0.19 29.99", "Zr 7.15 -0.38 30.04", "O 4.20 6.31 30.48", "O 1.20 4.05 30.49", "O 1.73 0.10 30.63", "Zr 5.09 2.15 30.85", "O 5.66 4.20 30.85", "O 7.08 1.60 31.03", "Zr 1.75 2.14 31.22", "Zr 7.43 5.42 31.80", "O 3.53 3.16 31.94", "Zr 4.00 5.16 32.05", "O 7.65 7.45 32.11"]}, "notes_on_the_results": {"doubts": ["Few or none of the search's random starts led straight to this form, so a lower one may well exist.", "The grains are distorted even in their middles (an atom's neighbours lie up to 0.25 Å from their places), so the two boundaries interact. ", "Its other forms may differ from it only in their grains' thickness."]}, "run_times": ["search for the boundary's low forms, on the learned potential NEP89 (in LAMMPS) and the learned potential PET-MAD, 6 runs: 1,889 to 2,412 s each on 16 vCPUs (AMD EPYC, Intel Xeon).", "r²SCAN relaxation of the bulk, in our DFT code (12 atoms): 24 s on 16 vCPUs (AMD EPYC).", "r²SCAN relaxation of one form of the boundary, with single points of it and of the perfect crystal, in our DFT code, 3 runs (156 to 168 atoms): 195 to 531 s each on 16 vCPUs (AMD EPYC, Intel Xeon).", "r²SCAN single points of the bicrystal and the perfect crystal, in our DFT code, 3 runs (156 to 168 atoms): 24 to 28 s each on one H100.", "search for the weakest cut, on the learned potential PET-MAD (168 atoms): 307 s on 16 vCPUs (Intel Xeon).", "r²SCAN relaxation and single point of the cleaved cell, in our DFT code, 3 runs (84 to 168 atoms): 19 to 38 s each on one H100.", "HSE06 relaxation of the bulk, in our DFT code (12 atoms): 101 s on 16 vCPUs (AMD EPYC).", "HSE06 single points of the bicrystal and the perfect crystal, in our DFT code (168 atoms): 84 s on one H100.", "HSE06 single point of the cleaved cell, in our DFT code (168 atoms): 70 s on one H100.", "PBEsol relaxation of the bulk, in our DFT code (12 atoms): 20 s on 16 vCPUs (AMD EPYC).", "PBEsol single points of the bicrystal and the perfect crystal, in our DFT code (168 atoms): 15 s on one H100.", "PBEsol single point of the cleaved cell, in our DFT code (168 atoms): 18 s on one H100.", "search for the perfect crystal's weakest flat cut, on the learned potential PET-MAD (84 atoms): 256 s on 8 vCPUs (AMD EPYC)."]}